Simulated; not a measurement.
{"formula": "Sr2GdCu2RuO8", "space_group": "P4/mmm", "property": "magnetic ground state among collinear orders", "method": {"name": "r²SCAN", "program": "dft", "known_error": "On compounds whose moments are Gd's in our tests, it told rightly whether a magnet has a net moment or is an antiferromagnet in 74 of 88, and gave a net moment to 14 of the 68 antiferromagnets. Its competing phases and elements may have used any of our builds. Put on one zero, their energies agreed within 0.13 meV per atom in nine of ten, but about one magnetic run in fifty ended in another state."}, "notes": ["The moments are spins alone, and a site's is that within a sphere whose radius is about 0.4 of its atom's shortest bond. That holds only a third to three quarters of a 4d or 5d ion's spin.", "A label such as O2 counts that element's sites, in the structure's order.", "A real form can lie above another if it is made at high pressure or temperature. DFT can also misrank two forms, as r²SCAN puts rutile above anatase, and hcp Co above bcc.", "r²SCAN binds monovalent Cu in oxides too weakly against divalent Cu and the metal, by about 0.1 eV for each Cu atom in our test against measurement. So it makes Cu₂O unstable against CuO and Cu, though the real one is stable.", "Without a U, r²SCAN can turn an insulating oxide or halide with moments into a metal.", "r²SCAN can give a metal moments that are too large, or that the real one lacks, and can choose the wrong order."], "caution": "Some of these results are doubtful; see the notes after them.", "values": {"magnetic_order": "antiferromagnetic", "kind_of_order_is_decided_in_this_method": true, "net_moment_μB_per_formula_unit": 0.0, "site_moments_μB": {"Gd": [6.89, -6.89], "Cu": [0.5, -0.5], "Ru": [1.4, -1.4], "O2": [0.15, -0.15]}, "list_of_orders": [{"order": "the ground state's order (spins opposed in all of the Cu–Cu pairs at 3.26 Å, all at 3.86 Å, all of the Ru–Ru pairs at 3.86 Å, none of the Cu–Ru pairs at 4.08 Å and half of the Gd–Ru pairs at 6.33 Å)", "energy_meV_per_magnetic_atom": -40}, {"order": "spins opposed in all of the Cu–Cu pairs at 3.26 Å, all at 3.86 Å, all of the Ru–Ru pairs at 3.86 Å, all of the Cu–Ru pairs at 4.08 Å and half of the Gd–Ru pairs at 6.33 Å", "energy_meV_per_magnetic_atom": -39}, {"order": "spins opposed in none of the Cu–Cu pairs at 3.26 Å, all at 3.86 Å, all of the Ru–Ru pairs at 3.86 Å, none of the Cu–Ru pairs at 4.08 Å and half of the Gd–Ru pairs at 6.33 Å", "energy_meV_per_magnetic_atom": -36}, {"order": "parallel spins (0.1 μB on Cu)", "energy_meV_per_magnetic_atom": 0}, {"order": "Gd opposed to Ru (spins opposed in none of the Ru–Ru pairs at 3.86 Å and all of the Gd–Ru pairs at 6.33 Å) (0.1 μB on Cu)", "energy_meV_per_magnetic_atom": 0.3}, {"order": "Gd opposed to Ru (spins opposed in none of the Ru–Ru pairs at 3.86 Å and all of the Gd–Ru pairs at 6.33 Å) (no moment on Cu)", "energy_meV_per_magnetic_atom": 0.6}]}, "structure": {"cell": {"a": 3.847, "c": 11.508}, "sites": [["Sr", "2g", 0, 0, 0.307], ["Gd", "1a", 0, 0, 0], ["Cu", "2h", 0.5, 0.5, 0.1409], ["Ru", "1d", 0.5, 0.5, 0.5], ["O", "2e", 0, 0.5, 0.5], ["O", "2h", 0.5, 0.5, 0.3317], ["O", "4i", 0, 0.5, 0.1288]], "relaxed_in": "r²SCAN", "starting_structure": "a calculated one from the Materials Project"}, "ground_state": {"method": "r²SCAN", "program": "dft", "energy_above_hull_meV_per_atom": 22}, "notes_on_the_results": {"notes": ["By their coarse meshes of k-points, the list's energies can be several meV off.", "Another structure of this formula, one from the Materials Project in space group P4/mbm, lies 15 meV per atom below the crystal.", "Cu and Ru spins are opposed in all of the Cu–Cu pairs at 3.24 Å and in all at 3.85 Å. Gd spins are opposed in all of the Gd–Gd pairs at 3.85 Å and in none at 5.44 Å. The pairs of Cu and Ru spins that O bridges at over 140° are Cu–O–Cu at 3.85 Å (172°), all opposed; Ru–O–Ru at 3.85 Å (180°), all opposed; and Cu–O–Ru at 4.13 Å (180°), all parallel.", "This is the lowest state found from 14 collinear starts. The list's distances and energies, per Gd or Cu or Ru atom, are from rougher runs with fewer k-points, on the structure relaxed from parallel spins. With the two compared states relaxed and with the full k-points, this state lies 52 meV per Gd or Cu or Ru atom below parallel spins. The list leaves out further states, from −35 up.", "The ground state leaves out spin–orbit coupling, which is strong on Ru, and can change or remove the moments, and with them the order and any gap."]}}